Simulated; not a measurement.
{"formula": "Y3GaO6", "space_group": "Cmc2_1", "property": "pair of antisites", "of": {"defect": "Ga and Y on each other's sites", "charge": 0}, "method": {"name": "r²SCAN supercell, relaxed in a fixed cell", "program": "dft", "known_error": "It wasn't checked against measurement; in seven tests a larger cell changed it by up to 0.34 eV, and may change it by more where the two atoms aren't neighbours or leave their sites."}, "notes": ["Two nearby atoms of unlike elements, from among Ga and Y, were exchanged in a supercell of 80 atoms that repeats every 10.4 Å, and all atoms were relaxed in the fixed cell.", "Only the neutral defect was calculated, though in a crystal with a gap a charged one may cost less.", "An element's sites are numbered in the order in which the structure lists them.", "The remaining notes are on the crystal's structure and ground state.", "The gap in r²SCAN is typically 20 to 30% too narrow, by our tests."], "values": {"energy_to_exchange_two_nearby_atoms_eV": 2.52}, "structure": {"cell": {"a": 8.845, "b": 11.095, "c": 5.403}, "sites": [["Y", "4a", 0, 0.1023, 0], ["Y", "8b", 0.1933, 0.3946, 0.0467], ["Ga", "4a", 0, 0.3068, 0.5786], ["O", "4a", 0, 0.2849, 0.2421], ["O", "4a", 0, 0.4601, 0.7219], ["O", "8b", 0.1575, 0.2361, 0.7565], ["O", "8b", 0.1604, 0.0167, 0.2742]], "relaxed_in": "r²SCAN", "starting_structure": "a calculated one from the Materials Project"}, "ground_state": {"method": "r²SCAN", "program": "dft", "energy_above_hull_meV_per_atom": 1, "magnetic_order": "none"}, "notes_on_the_results": {"notes": ["The cheapest pair is Ga–Y2 (3.48 Å), whose exchange takes 2.52 eV.", "The mean distance to the atoms that were nearest to each site goes from 1.86 to 2.12 Å with Y on Ga's site and from 2.28 to 1.99 Å with Ga on Y2's site. The distances that shorten by 0.4 Å or more, to under 3.6 Å, are 1 Ga–O from 2.35 to 1.92 Å, 1 Ga–O from 3.59 to 3.05 Å, 1 Ga–O from 3.75 to 3.33 Å, 1 O–O from 3.02 to 2.59 Å and 1 O–O from 3.96 to 3.29 Å. One O atom moves by 0.7 Å.", "The crystal's gap in r²SCAN is 4.43 eV, and the swap leaves no level deep in it, and no free electrons or holes.", "A learned potential (PET-OMat) gave DFT its first guesses, and found no other low minimum by pushing the atoms around this pair, leaving aside any in which it goes back. Also relaxed: Ga–Y2 (3.20 Å), 0.14 eV higher; Ga–Y2 (3.52 Å), 0.58 eV higher. A further pair was relaxed only with that potential, which puts Ga–Y1 (3.21 Å) higher, though it can misrank them."]}, "run_times": {"this_property": ["The learned potential PET-OMat, relaxations of a supercell with an antisite pair (80 atoms, 4 defect positions): 66 s on 16 vCPUs (AMD EPYC).", "r²SCAN relaxation in a fixed cell, 4 runs (80 atoms, 8 k-points): from 1.8 min (5 steps) to 5.8 min (6 steps) on 16 vCPUs, summing to 14 min.", "r²SCAN single point, 8 runs (80 atoms): from 45 s (16 k-points) to 3.2 min (8 k-points, spin-polarised) on 16 vCPUs, summing to 14 min.", "r²SCAN single point, 2 runs (20 atoms): 6 s (32 k-points) and 9 s (64 k-points) on 4 vCPUs (AMD EPYC).", "Together these used 7.7 vCPU-hours.", "Its runs, timed or not, include those on the perfect crystal."]}}